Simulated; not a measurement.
{"series": "on Si(100)-(2×1), with one H on each dimer atom: VL₄ binds at Si–H and loses L as HL", "what_changes": "the ligand L", "about": "These values are gathered from the members' own records, and the series may have further members that aren't given here. A pair of members is compared in the methods that have both. The methods disagree on it if two put it in opposite orders, each by more than any stated margin, and it's otherwise too close to tell if one is within that margin. Signs are counted likewise. A percentage is null where the mean size is within the margin. Agreement between methods doesn't show that they're right.", "quantities": [{"quantity": "the barrier from the lowest earlier minimum on the surface to the saddle, in eV", "methods_and_checks": ["Plane-wave PAW DFT on slabs in the DFT code, with no zero-point terms. A learned potential proposed the structures, r²SCAN+rVV10 converged them, and any other method is a single point on those. This sort of step hasn't been checked against measurements. Where 17 of our saddles' energies from the gas were set against experiments, mostly for small molecules on silicon and metals, r²SCAN+rVV10 was off by 0.38 eV on average (70% of their mean size), and too low in 16. On the same structures the error was 0.30 eV (55%) in rev-vdW-DF2, 0.28 eV (51%) in RPBE. RPBE has no dispersion term, so can put a state that dispersion binds, as it does a large adsorbed molecule, far too high. The methods' agreement is therefore also counted without it. A value “on a cluster” is a hybrid's on the slab, corrected to the named method on a cluster that is cut from it, and so isn't independent of that hybrid's."], "members": [{"member": "Cl", "r²SCAN+rVV10": 1.25, "HSE06-D3(BJ)": 1.13, "rev-vdW-DF2": 1.17, "RPBE": 1.59, "ωB97M-V on a cluster": 1.38}, {"member": "NMe₂", "note": "Its own record lists a doubt.", "r²SCAN+rVV10": 0.76, "HSE06-D3(BJ)": 0.79, "rev-vdW-DF2": 0.7, "RPBE": 0.72, "ωB97M-V on a cluster": 1.03}], "agreement": {"margin": 0.03, "all methods but RPBE and ωB97M-V on a cluster": {"on_each_member's_sign": {"agree": 2, "disagree": 0}, "on_each_pair's_order": {"agree": 1, "disagree": 0}}, "all methods": {"on_each_member's_sign": {"agree": 2, "disagree": 0}, "on_each_pair's_order": {"agree": 1, "disagree": 0}}, "HSE06-D3(BJ) against r²SCAN+rVV10": {"on_each_member's_sign": {"agree": 2, "disagree": 0}, "on_each_pair's_order": {"agree": 1, "disagree": 0}, "mean_difference": -0.045, "mean_absolute_difference_as_percent_of_the_mean_size": 7.5, "mean_absolute_difference_in_changes_between_members_as_percent_of_their_mean_size": 30.6}, "rev-vdW-DF2 against r²SCAN+rVV10": {"on_each_member's_sign": {"agree": 2, "disagree": 0}, "on_each_pair's_order": {"agree": 1, "disagree": 0}, "mean_difference": -0.07, "mean_absolute_difference_as_percent_of_the_mean_size": 7.0, "mean_absolute_difference_in_changes_between_members_as_percent_of_their_mean_size": 4.1}, "RPBE against r²SCAN+rVV10": {"on_each_member's_sign": {"agree": 2, "disagree": 0}, "on_each_pair's_order": {"agree": 1, "disagree": 0}, "mean_difference": 0.15, "mean_absolute_difference_as_percent_of_the_mean_size": 18.9, "mean_absolute_difference_in_changes_between_members_as_percent_of_their_mean_size": 77.6}, "ωB97M-V on a cluster against r²SCAN+rVV10": {"on_each_member's_sign": {"agree": 2, "disagree": 0}, "on_each_pair's_order": {"agree": 1, "disagree": 0}, "mean_difference": 0.2, "mean_absolute_difference_as_percent_of_the_mean_size": 19.9, "mean_absolute_difference_in_changes_between_members_as_percent_of_their_mean_size": 28.6}}}, {"quantity": "the largest rise on the whole way from the reactants to the products, any desorption included, in eV", "methods_and_checks": ["Plane-wave PAW DFT on slabs in the DFT code, with no zero-point terms. A learned potential proposed the structures, r²SCAN+rVV10 converged them, and any other method is a single point on those. This sort of step hasn't been checked against measurements. Where 17 of our saddles' energies from the gas were set against experiments, mostly for small molecules on silicon and metals, r²SCAN+rVV10 was off by 0.38 eV on average (70% of their mean size), and too low in 16. On the same structures the error was 0.30 eV (55%) in rev-vdW-DF2, 0.28 eV (51%) in RPBE. RPBE has no dispersion term, so can put a state that dispersion binds, as it does a large adsorbed molecule, far too high. The methods' agreement is therefore also counted without it. A value “on a cluster” is a hybrid's on the slab, corrected to the named method on a cluster that is cut from it, and so isn't independent of that hybrid's."], "members": [{"member": "Cl", "r²SCAN+rVV10": 1.25, "HSE06-D3(BJ)": 1.13, "rev-vdW-DF2": 1.17, "RPBE": 1.96, "ωB97M-V on a cluster": 1.38}, {"member": "NMe₂", "note": "Its own record lists a doubt.", "r²SCAN+rVV10": 0.76, "HSE06-D3(BJ)": 0.79, "rev-vdW-DF2": 0.7, "RPBE": 1.75, "ωB97M-V on a cluster": 1.03}], "agreement": {"margin": 0.03, "all methods but RPBE and ωB97M-V on a cluster": {"on_each_member's_sign": {"agree": 2, "disagree": 0}, "on_each_pair's_order": {"agree": 1, "disagree": 0}}, "all methods": {"on_each_member's_sign": {"agree": 2, "disagree": 0}, "on_each_pair's_order": {"agree": 1, "disagree": 0}}, "HSE06-D3(BJ) against r²SCAN+rVV10": {"on_each_member's_sign": {"agree": 2, "disagree": 0}, "on_each_pair's_order": {"agree": 1, "disagree": 0}, "mean_difference": -0.045, "mean_absolute_difference_as_percent_of_the_mean_size": 7.5, "mean_absolute_difference_in_changes_between_members_as_percent_of_their_mean_size": 30.6}, "rev-vdW-DF2 against r²SCAN+rVV10": {"on_each_member's_sign": {"agree": 2, "disagree": 0}, "on_each_pair's_order": {"agree": 1, "disagree": 0}, "mean_difference": -0.07, "mean_absolute_difference_as_percent_of_the_mean_size": 7.0, "mean_absolute_difference_in_changes_between_members_as_percent_of_their_mean_size": 4.1}, "RPBE against r²SCAN+rVV10": {"on_each_member's_sign": {"agree": 2, "disagree": 0}, "on_each_pair's_order": {"agree": 1, "disagree": 0}, "mean_difference": 0.85, "mean_absolute_difference_as_percent_of_the_mean_size": 84.6, "mean_absolute_difference_in_changes_between_members_as_percent_of_their_mean_size": 57.1}, "ωB97M-V on a cluster against r²SCAN+rVV10": {"on_each_member's_sign": {"agree": 2, "disagree": 0}, "on_each_pair's_order": {"agree": 1, "disagree": 0}, "mean_difference": 0.2, "mean_absolute_difference_as_percent_of_the_mean_size": 19.9, "mean_absolute_difference_in_changes_between_members_as_percent_of_their_mean_size": 28.6}}}, {"quantity": "the saddle's energy from the gas, in eV", "methods_and_checks": ["Plane-wave PAW DFT on slabs in the DFT code, with no zero-point terms. A learned potential proposed the structures, r²SCAN+rVV10 converged them, and any other method is a single point on those. This sort of step hasn't been checked against measurements. Where 17 of our saddles' energies from the gas were set against experiments, mostly for small molecules on silicon and metals, r²SCAN+rVV10 was off by 0.38 eV on average (70% of their mean size), and too low in 16. On the same structures the error was 0.30 eV (55%) in rev-vdW-DF2, 0.28 eV (51%) in RPBE. RPBE has no dispersion term, so can put a state that dispersion binds, as it does a large adsorbed molecule, far too high. The methods' agreement is therefore also counted without it. A value “on a cluster” is a hybrid's on the slab, corrected to the named method on a cluster that is cut from it, and so isn't independent of that hybrid's."], "members": [{"member": "Cl", "r²SCAN+rVV10": 0.86, "HSE06-D3(BJ)": 0.64, "rev-vdW-DF2": 0.8, "RPBE": 1.96, "ωB97M-V on a cluster": 0.93}, {"member": "NMe₂", "note": "Its own record lists a doubt.", "r²SCAN+rVV10": 0.11, "HSE06-D3(BJ)": -0.02, "rev-vdW-DF2": 0.09, "RPBE": 1.36, "ωB97M-V on a cluster": 0.26}], "agreement": {"margin": 0.03, "all methods but RPBE and ωB97M-V on a cluster": {"on_each_member's_sign": {"agree": 1, "disagree": 0, "too_close_to_tell": 1}, "on_each_pair's_order": {"agree": 1, "disagree": 0}}, "all methods": {"on_each_member's_sign": {"agree": 1, "disagree": 0, "too_close_to_tell": 1}, "on_each_pair's_order": {"agree": 1, "disagree": 0}}, "HSE06-D3(BJ) against r²SCAN+rVV10": {"on_each_member's_sign": {"agree": 1, "disagree": 0, "too_close_to_tell": 1}, "on_each_pair's_order": {"agree": 1, "disagree": 0}, "mean_difference": -0.175, "mean_absolute_difference_as_percent_of_the_mean_size": 36.1, "mean_absolute_difference_in_changes_between_members_as_percent_of_their_mean_size": 12.0}, "rev-vdW-DF2 against r²SCAN+rVV10": {"on_each_member's_sign": {"agree": 2, "disagree": 0}, "on_each_pair's_order": {"agree": 1, "disagree": 0}, "mean_difference": -0.04, "mean_absolute_difference_as_percent_of_the_mean_size": 8.2, "mean_absolute_difference_in_changes_between_members_as_percent_of_their_mean_size": 5.3}, "RPBE against r²SCAN+rVV10": {"on_each_member's_sign": {"agree": 2, "disagree": 0}, "on_each_pair's_order": {"agree": 1, "disagree": 0}, "mean_difference": 1.18, "mean_absolute_difference_as_percent_of_the_mean_size": 242.3, "mean_absolute_difference_in_changes_between_members_as_percent_of_their_mean_size": 20.0}, "ωB97M-V on a cluster against r²SCAN+rVV10": {"on_each_member's_sign": {"agree": 2, "disagree": 0}, "on_each_pair's_order": {"agree": 1, "disagree": 0}, "mean_difference": 0.11, "mean_absolute_difference_as_percent_of_the_mean_size": 22.7, "mean_absolute_difference_in_changes_between_members_as_percent_of_their_mean_size": 10.7}}}, {"quantity": "the adsorption energy, in eV", "methods_and_checks": ["Plane-wave PAW DFT on slabs in the DFT code, with no zero-point terms. A learned potential proposed the structures, r²SCAN+rVV10 converged them, and any other method is a single point on those. This sort of step hasn't been checked against measurements. Where 17 of our saddles' energies from the gas were set against experiments, mostly for small molecules on silicon and metals, r²SCAN+rVV10 was off by 0.38 eV on average (70% of their mean size), and too low in 16. On the same structures the error was 0.30 eV (55%) in rev-vdW-DF2, 0.28 eV (51%) in RPBE. RPBE has no dispersion term, so can put a state that dispersion binds, as it does a large adsorbed molecule, far too high. The methods' agreement is therefore also counted without it. A value “on a cluster” is a hybrid's on the slab, corrected to the named method on a cluster that is cut from it, and so isn't independent of that hybrid's."], "members": [{"member": "Cl", "r²SCAN+rVV10": -0.39, "HSE06-D3(BJ)": -0.49, "rev-vdW-DF2": -0.37, "RPBE": 0.36, "ωB97M-V on a cluster": -0.45}, {"member": "NMe₂", "note": "Its own record lists a doubt.", "r²SCAN+rVV10": -0.65, "HSE06-D3(BJ)": -0.8, "rev-vdW-DF2": -0.61, "RPBE": 0.65, "ωB97M-V on a cluster": -0.77}], "agreement": {"margin": 0.03, "all methods but RPBE and ωB97M-V on a cluster": {"on_each_member's_sign": {"agree": 2, "disagree": 0}, "on_each_pair's_order": {"agree": 1, "disagree": 0}}, "all methods": {"on_each_member's_sign": {"agree": 0, "disagree": 2}, "on_each_pair's_order": {"agree": 0, "disagree": 1}}, "HSE06-D3(BJ) against r²SCAN+rVV10": {"on_each_member's_sign": {"agree": 2, "disagree": 0}, "on_each_pair's_order": {"agree": 1, "disagree": 0}, "mean_difference": -0.125, "mean_absolute_difference_as_percent_of_the_mean_size": 24.0, "mean_absolute_difference_in_changes_between_members_as_percent_of_their_mean_size": 19.2}, "rev-vdW-DF2 against r²SCAN+rVV10": {"on_each_member's_sign": {"agree": 2, "disagree": 0}, "on_each_pair's_order": {"agree": 1, "disagree": 0}, "mean_difference": 0.03, "mean_absolute_difference_as_percent_of_the_mean_size": 5.8, "mean_absolute_difference_in_changes_between_members_as_percent_of_their_mean_size": 7.7}, "RPBE against r²SCAN+rVV10": {"on_each_member's_sign": {"agree": 0, "disagree": 2}, "on_each_pair's_order": {"agree": 0, "disagree": 1}, "mean_difference": 1.02, "mean_absolute_difference_as_percent_of_the_mean_size": 197.1, "mean_absolute_difference_in_changes_between_members_as_percent_of_their_mean_size": 211.5}, "ωB97M-V on a cluster against r²SCAN+rVV10": {"on_each_member's_sign": {"agree": 2, "disagree": 0}, "on_each_pair's_order": {"agree": 1, "disagree": 0}, "mean_difference": -0.09, "mean_absolute_difference_as_percent_of_the_mean_size": 17.3, "mean_absolute_difference_in_changes_between_members_as_percent_of_their_mean_size": 23.1}}}, {"quantity": "the reaction energy, in eV", "methods_and_checks": ["Plane-wave PAW DFT on slabs in the DFT code, with no zero-point terms. A learned potential proposed the structures, r²SCAN+rVV10 converged them, and any other method is a single point on those. This sort of step hasn't been checked against measurements. Where 17 of our saddles' energies from the gas were set against experiments, mostly for small molecules on silicon and metals, r²SCAN+rVV10 was off by 0.38 eV on average (70% of their mean size), and too low in 16. On the same structures the error was 0.30 eV (55%) in rev-vdW-DF2, 0.28 eV (51%) in RPBE. RPBE has no dispersion term, so can put a state that dispersion binds, as it does a large adsorbed molecule, far too high. The methods' agreement is therefore also counted without it. A value “on a cluster” is a hybrid's on the slab, corrected to the named method on a cluster that is cut from it, and so isn't independent of that hybrid's."], "members": [{"member": "Cl", "r²SCAN+rVV10": 0.64, "HSE06-D3(BJ)": 0.28, "rev-vdW-DF2": 0.6, "RPBE": 1.19, "ωB97M-V on a cluster": 0.3}, {"member": "NMe₂", "note": "Its own record lists a doubt.", "r²SCAN+rVV10": -0.16, "HSE06-D3(BJ)": -0.46, "rev-vdW-DF2": -0.18, "RPBE": 0.69, "ωB97M-V on a cluster": -0.3}], "agreement": {"margin": 0.03, "all methods but RPBE and ωB97M-V on a cluster": {"on_each_member's_sign": {"agree": 2, "disagree": 0}, "on_each_pair's_order": {"agree": 1, "disagree": 0}}, "all methods": {"on_each_member's_sign": {"agree": 1, "disagree": 1}, "on_each_pair's_order": {"agree": 1, "disagree": 0}}, "HSE06-D3(BJ) against r²SCAN+rVV10": {"on_each_member's_sign": {"agree": 2, "disagree": 0}, "on_each_pair's_order": {"agree": 1, "disagree": 0}, "mean_difference": -0.33, "mean_absolute_difference_as_percent_of_the_mean_size": 82.5, "mean_absolute_difference_in_changes_between_members_as_percent_of_their_mean_size": 7.5}, "rev-vdW-DF2 against r²SCAN+rVV10": {"on_each_member's_sign": {"agree": 2, "disagree": 0}, "on_each_pair's_order": {"agree": 1, "disagree": 0}, "mean_difference": -0.03, "mean_absolute_difference_as_percent_of_the_mean_size": 7.5, "mean_absolute_difference_in_changes_between_members_as_percent_of_their_mean_size": 2.5}, "RPBE against r²SCAN+rVV10": {"on_each_member's_sign": {"agree": 1, "disagree": 1}, "on_each_pair's_order": {"agree": 1, "disagree": 0}, "mean_difference": 0.7, "mean_absolute_difference_as_percent_of_the_mean_size": 175.0, "mean_absolute_difference_in_changes_between_members_as_percent_of_their_mean_size": 37.5}, "ωB97M-V on a cluster against r²SCAN+rVV10": {"on_each_member's_sign": {"agree": 2, "disagree": 0}, "on_each_pair's_order": {"agree": 1, "disagree": 0}, "mean_difference": -0.24, "mean_absolute_difference_as_percent_of_the_mean_size": 60.0, "mean_absolute_difference_in_changes_between_members_as_percent_of_their_mean_size": 25.0}}}]}